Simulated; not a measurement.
{"fragment": "CH3", "formula": "CH3", "covered_by": "(Cp)*, 3 in the cell, or 1.6 a nm²", "abbreviations": {"Cp": "cyclopentadienyl, C5H5"}, "face": "Ir(211)", "about": "Part of a network of reactions for the thermal atomic layer deposition of Ir on itself. The slab was cut from the crystal at rev-vdW-DF2's lattice (a = 3.859 Å), and is 8.5 Å thick, with its lowest 50% of atoms held. It has (111) terraces three atoms wide, between (100) steps. In rev-vdW-DF2's tests of this slab with Cl, CO and an adatom, a finer k-mesh than the energies' moved an energy of adsorption by up to 0.008 eV (0.4%), a wider cell (where the site was the same) by 0.009 eV (0.5%), and more held layers by 0.02 eV (1.2%), where the percentages are of those energies' mean size.", "method": "Plane-wave PAW DFT in our DFT code. rev-vdW-DF2 made the structures and vibrations, from starts that learned potentials proposed, and r²SCAN+rVV10, optB88-vdW and RPBE are single points on those structures. optB88-vdW is close kin to rev-vdW-DF2, so their agreement shows little. RPBE has no dispersion, so it binds large fragments too weakly, to the slab and to each other. A star marks what is adsorbed. Energies are electronic, with no zero-point energy unless they say so. PET-MAD ran with D3 dispersion. The slab is Ir120, with its lowest 60 atoms held, in a cell of 1.82 nm² by 25 Å, with a dipole correction. Its k-mesh is 2×2 shifted for structures and 2×2 shifted for energies, which are extrapolated from a Gaussian smearing of 0.2 eV. Each energy had a search for lower electronic states. rev-vdW-DF2's also tested for a magnet, and the other methods have spin only where it found one. In a bond or a structure the slab's atoms are marked (s) and the layer's (l), and z is from the slab's highest atom under the layer alone. Atoms count as bonded within 1.22 times the sum of their covalent radii plus 0.1 Å, and hollows of different stacking aren't told apart. Wavenumbers are with the slab held still, so by the reduced mass the stretch of a bond to one of its atoms is too low, by up to about half where that atom is much the lighter. The layer is held still too, so the stretch of a heavy atom's bond to one of its light atoms can be several times too low. The layer's copies are spectators, and whatever the equation names is added to them. Every structure has that same count, which stay whole on the slab but are arranged anew, and its energy is taken against the layer alone, as its own search arranged it, which needn't be the lowest way. What is added can squeeze the spectators into the rest of a small cell, which can cost more than on a wide face at this coverage. Only a metal atom that is added, bare or in a complex, may bond to spectators, and not if one of its ligands is their like. Any other bond to one counts as another species, and so as another step. Whether such a layer would form, or last at a process's temperature, isn't tested here.", "the_layer_alone_in_rev-vdW-DF2": {"copies_by_their_bonds": {"C to 1 Ir (×5)": 3}}, "known_errors": ["Against 9 binding energies of H, O and small molecules on Ru, Rh and Ir, derived from measurements, the mean absolute error was 0.33 eV (29% of the mean size) in rev-vdW-DF2, 0.49 (43%) in r²SCAN+rVV10, 0.33 (29%) in optB88-vdW and 0.29 (25%) in RPBE. In rev-vdW-DF2, all of them were too strong. RPBE's error is mostly that of NH₃ and two alkanes, which it binds too weakly or not at all. In rev-vdW-DF2, 7 differences between them of over 0.2 eV (0.61 on average) were 25% off, and 100% had the right sign. So rev-vdW-DF2 missed our pass mark (0.2 eV and 25%, with differences under 50% off and 85% right in sign). Trends between faces are barely tested. No measured case had a halogen, a precursor or a large ligand, or was on Mo or a compound.", "That check is of clean faces. Among spectators only two values were checked, water's binding among O on Ru and CO's barrier to burning among O on Rh (with 0.44 of a layer, against the measured 0.5), and the mean absolute error was 0.18 eV (20% of the mean size) in rev-vdW-DF2, 0.33 (37%) in r²SCAN+rVV10, 0.18 (21%) in optB88-vdW and 0.27 (30%) in RPBE. These are too few for a pass.", "A lower arrangement may exist. A fragment that is no step's reactant has seldom had such a start.", "Of 161 random states and tops on covered faces, a search twice as long from another seed found one lower by over 0.1 eV for 29 (18%), by 1.12 eV at most, and only a higher one for 25. It found one for 1 of the 2 that had none.", "In 14 random cases with no spin in the narrower cells, VASP's r²SCAN+rVV10 gave the saddles' heights over their two ends within 0.008 eV of this program's on average (1.0% of their mean size), and 0.04 eV at worst."], "search": "The learned potential PET-MAD relaxed 66 starts, and then 32 changes to the lowest. Some were set aside, as it bonded to a spectator (7 starts); a spectator broke up (4 starts). Another learned potential relaxed the lowest again. DFT relaxed 4 of the proposed structures.", "reaction": "CH3(g) → CH3*", "its_energy_eV": {"covered": {"rev-vdW-DF2": -2.59, "r²SCAN+rVV10": -2.61, "optB88-vdW": -2.49, "RPBE": -2.04, "range": "0.57 eV, 23% of their mean size (0.12 eV without RPBE)", "signs": "agree"}, "clean": {"rev-vdW-DF2": -2.71, "r²SCAN+rVV10": -2.73, "optB88-vdW": -2.6, "RPBE": -2.18}}, "rise_from_the_clean_face_eV": {"rev-vdW-DF2": 0.12, "r²SCAN+rVV10": 0.13, "optB88-vdW": 0.11, "RPBE": 0.14, "range": "0.03 eV, 24% of their mean size (0.02 eV without RPBE)", "signs": "agree"}, "in_rev-vdW-DF2": {"bonded": "C to 2 Ir; H to 1 Ir", "bonded_on_the_clean_face": "C to 2 Ir; H to 1 Ir", "bonds_to_the_slab_Å": {"C1–Ir(s)": [2.1, 2.37], "H3–Ir(s)": [1.88]}, "own_bonds_Å": {"C1–H2": 1.1, "C1–H3": 1.19, "C1–H4": 1.1}, "bader_charge_e": -0.2, "bader_charges_e": {"C1": -0.25, "H2": 0.04, "H3": -0.01, "H4": 0.04}, "work_function_eV": {"the_layer_alone": 4.24, "with_it": 4.11}, "wavenumbers_cm-1": "98 208 287 471 658 729 1203 1289 1455 2109 2930 3011", "to_the_nearest_spectators_Å": ["H4–H(l) 3.10", "H2–H(l) 3.28", "H4–H(l) 4.11"], "structure_Å": "C1 0.00 0.00 1.63; H2 0.97 0.39 1.97; H3 0.16 -1.17 1.71; H4 -0.79 0.13 2.39; Ir(s) -0.62 1.02 -0.09; Ir(s) -0.05 -1.61 -0.11; H(l) -2.50 2.71 2.11; H(l) 2.68 3.19 1.85; H(l) -4.21 -1.99 1.55"}, "notes": ["Some of the clean face's values are from a cell of another width."], "run_times": ["a search for a fragment's layers with the learned potential PET-MAD (220 atoms): 7,544 s on 16 vCPUs (AMD EPYC).", "anneals by molecular dynamics, and relaxations with a learned potential, and not DFT (150 atoms): 92 s on one shared H100.", "relaxations with a learned potential, and not DFT, 2 runs (150 to 154 atoms): 2 s each on one shared H100.", "rev-vdW-DF2 relaxation of a slab in our DFT code, 8 runs (150 to 154 atoms): 239 to 1,380 s each on 16 vCPUs (AMD EPYC).", "rev-vdW-DF2 single point on a slab in our DFT code, with a search for lower electronic states, 5 runs (150 to 154 atoms): 77 to 819 s each on 16 vCPUs (AMD EPYC, Intel Xeon).", "a search for a fragment's poses with the learned potential PET-MAD (124 atoms): 151 s on 16 vCPUs (AMD EPYC).", "a search for a fragment's poses among spectators with the learned potential PET-MAD (154 atoms): 545 s on 16 vCPUs (AMD EPYC).", "r²SCAN+rVV10 single point on a slab in our DFT code, with a search for lower electronic states, 2 runs (150 to 154 atoms): 275 to 277 s each on 16 vCPUs (AMD EPYC).", "optB88-vdW single point on a slab in our DFT code, with a search for lower electronic states, 2 runs (150 to 154 atoms): 106 to 316 s each on 16 vCPUs (AMD EPYC, Intel Xeon).", "RPBE single point on a slab in our DFT code, with a search for lower electronic states, 2 runs (150 to 154 atoms): 76 to 170 s each on 16 vCPUs (AMD EPYC, Intel Xeon).", "rev-vdW-DF2 force constants of an adsorbate by finite differences in our DFT code (154 atoms): 1,080 s on 16 vCPUs (AMD EPYC)."]}